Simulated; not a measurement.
{"formula": "TiV2Cu", "space_group": "P4mm", "property": "optical response and colour of a metal", "method": {"name": "r²SCAN", "program": "dft", "known_error": "In our tests on 21 metals, its reflectance near 633 nm missed the measured one by 4 percentage points in the median, but by 19 to 28 in copper, TiN and AuAl₂, and in an earlier test by 38 in VN."}, "notes": ["The spectrum is that of independent particles, without local fields or spin–orbit coupling. The free electrons' damping isn't calculated, but taken as 0.1 eV. The transitions between bands are smeared by 0.1 eV, and their lifetimes, which would smooth peaks and dips, are left out.", "A reflectance is a flat surface's at normal incidence, and the colour is that of its mirror reflection in daylight. They and ε are means over polarisations. The film is free-standing and has that mean ε, and the sunlight is AM1.5G. The sphere is far smaller than the wavelength, and a value for a range is a mean over photon energy. The dip is the lowest clear local minimum from 390 to 750 nm, and its place is only rough.", "r²SCAN puts the filled d bands of Cu too high, so any transitions from them begin too low, in a true metal by some tenths of an eV. These are the figures of the magnetic order that is given, and can change much with that order. The plasma energy and colour can be far off if the moments are false.", "The lowest plasmon is taken as the first energy at which ε₁ rises through zero with an ε₂ under 2, or under 5 if that zero is sharp. The strongest peak of energy loss can lie far higher. Over 8 eV ε₁ often grazes zero, so the plasmon can be many eV wide, and another zero could have counted. Its energy hasn't been tested against measurement.", "The remaining notes are on the crystal's structure and ground state.", "r²SCAN can give a metal moments that are too large, or that the real one lacks, and can choose the wrong order.", "r²SCAN's large moments on V made several metals' volumes over 5% too large in our tests."], "values": {"unscreened_plasma_energy_of_free_electrons_eV": 2.77, "least_unscreened_plasma_energy_over_polarisations_eV": 2.38, "polarisation_of_plasmon_and_onset": "across c", "lowest_plasmon_eV": 15.08, "interband_onset_eV": null, "reflectance_percent": {"450 nm": 53, "550 nm": 56, "633 nm": 57, "650 nm": 57}, "permittivity_at_633_nm": {"ε1": 2.6, "ε2": 26}, "dip_in_reflectance": {"wavelength_nm": 400, "reflectance_percent": 49}, "interband_ε2": {"0.5 eV": 73, "0.75 eV": 57, "1 eV": 43, "1.25 eV": 33, "1.5 eV": 31, "2 eV": 26, "3 eV": 16, "5 eV": 10}, "colour_CIELAB": {"L*": 80, "a*": -1, "b*": 3, "C*": 3}, "sunlight_absorbed_by_an_opaque_piece_percent": 41, "daylight_through_a_10_nm_film_percent": 18, "width_of_hyperbolic_range_eV": 0.0, "absorption_of_a_small_sphere_in_water_um2_per_um3": {"400 to 700 nm": 12, "700 to 1350 nm": 4.1}, "mean_interband_ε2_from_800_to_2500_nm": 45}, "structure": {"cell": {"a": 3.092, "c": 5.901}, "sites": [["Ti", "1a", 0, 0, 0], ["V", "1a", 0, 0, 0.4931], ["V", "1b", 0.5, 0.5, 0.2651], ["Cu", "1b", 0.5, 0.5, 0.7475]], "relaxed_in": "r²SCAN", "starting_structure": "a calculated one from the Alexandria database"}, "ground_state": {"method": "r²SCAN", "program": "dft", "energy_above_hull_meV_per_atom": 66, "magnetic_order": "antiferromagnetic"}, "notes_on_the_results": {"notes": ["The free electrons' plasma energy is 2.77 eV (3.0 across c and 2.4 along c). The plasmon is given for light polarised across c, where the crystal conducts best. That polarisation's ε₁ first rises through zero at 0.40 eV, but with an ε₂ of 70 that is too damped to count as a plasmon. The lowest zero that is sharp, or has little loss, is the plasmon at 15.08 eV.", "For light polarised across c, the ε₂ of the transitions between bands is already over 1 at 0.3 eV, the lowest energy that is looked at, so no onset is given. A clear window, in which it stays under 1 just above the plasmon, is looked for only where the plasmon lies under 5 eV.", "At 633 nm, by axis, ε is −0.75 + 24i across c and 9.4 + 32i along c.", "The absorption of a small sphere of it in water has no strong, clear peak between 0.5 and 5 eV, but rises to 51 μm² per μm³ by 5 eV. The sphere's plasmon needs ε₁ near −3.5 and a small ε₂.", "From 1.75 eV to 2.03 eV, ε₁ is negative for one polarisation and positive for another, and that is the widest of several such stretches. But to count as hyperbolic it has to be larger in size than ε₂ in both, and no such range is 0.05 eV wide. Within that stretch it comes nearest at 1.88 eV, where ε is −1.3 + 26i across c and 11 + 29i along c."]}, "run_times": {"this_property": ["r²SCAN single point with independent-particle optics (8 atoms, 864 k-points, 124 bands, k·p interpolation between the k-points, spin-polarised): 2.0 min on 4 vCPUs (AMD EPYC)."]}}